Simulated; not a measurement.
{"formula": "Ca2Pd3P", "space_group": "R-3m", "property": "optical response and colour of a metal", "method": {"name": "r²SCAN", "program": "dft", "known_error": "In our tests on 21 metals, its reflectance near 633 nm missed the measured one by 4 percentage points in the median, but by 19 to 28 in copper, TiN and AuAl₂, and in an earlier test by 38 in VN."}, "notes": ["The spectrum is that of independent particles, without local fields or spin–orbit coupling. The free electrons' damping isn't calculated, but taken as 0.1 eV. The transitions between bands are smeared by 0.1 eV, and their lifetimes, which would smooth peaks and dips, are left out.", "A reflectance is a flat surface's at normal incidence, and the colour is that of its mirror reflection in daylight. They and ε are means over polarisations. The film is free-standing and has that mean ε, and the sunlight is AM1.5G. The sphere is far smaller than the wavelength, and a value for a range is a mean over photon energy.", "The lowest plasmon is taken as the first energy at which ε₁ rises through zero with an ε₂ under 2, or under 5 if that zero is sharp. The strongest peak of energy loss can lie far higher. Over 8 eV ε₁ often grazes zero, so the plasmon can be many eV wide, and another zero could have counted. Its energy hasn't been tested against measurement."], "values": {"unscreened_plasma_energy_of_free_electrons_eV": 4.76, "least_unscreened_plasma_energy_over_polarisations_eV": 4.08, "polarisation_of_plasmon_and_onset": "along c", "lowest_plasmon_eV": 11.14, "interband_onset_eV": null, "reflectance_percent": {"450 nm": 52, "550 nm": 53, "633 nm": 53, "650 nm": 56}, "permittivity_at_633_nm": {"ε1": -5.6, "ε2": 9.6}, "interband_ε2": {"0.5 eV": 62, "0.75 eV": 51, "1 eV": 32, "1.25 eV": 24, "1.5 eV": 17, "2 eV": 9.5, "3 eV": 7.5, "5 eV": 5.3}, "plasmonic_quality_−ε1/ε2_at_633_nm": 0.58, "colour_CIELAB": {"L*": 78, "a*": 0, "b*": 1, "C*": 1}, "sunlight_absorbed_by_an_opaque_piece_percent": 37, "daylight_through_a_10_nm_film_percent": 39, "width_of_hyperbolic_range_eV": 0.0, "absorption_of_a_small_sphere_in_water_um2_per_um3": {"400 to 700 nm": 27, "700 to 1350 nm": 6.1}, "mean_interband_ε2_from_800_to_2500_nm": 36}, "structure": {"cell": {"a": 5.522, "c": 12.219}, "sites": [["Ca", "6c", 0, 0, 0.373], ["Pd", "9d", 0.5, 0, 0.5], ["P", "3a", 0, 0, 0]], "relaxed_in": "r²SCAN", "starting_structure": "a calculated one from the Alexandria database"}, "ground_state": {"method": "r²SCAN", "program": "dft", "energy_above_hull_meV_per_atom": 114, "magnetic_order": "none"}, "notes_on_the_results": {"notes": ["The free electrons' plasma energy is 4.76 eV (4.1 across c and 5.9 along c). The plasmon is given for light polarised along c, where the crystal conducts best. That polarisation's ε₁ first rises through zero at 3.46 eV, but with an ε₂ of 4.1 that is too damped to count as a plasmon. With such a loss a zero counts only if its width is under a fifth of its energy, and this one's width is 0.86 eV. The lowest zero that is sharp, or has little loss, is the plasmon at 11.14 eV.", "Up to 8 eV, the mean ε₂ of the transitions between bands has a local peak of 6.7 at 5.5 eV. For light polarised along c, the ε₂ of the transitions between bands is already over 1 at 0.3 eV, the lowest energy that is looked at, so no onset is given. A clear window, in which it stays under 1 just above the plasmon, is looked for only where the plasmon lies under 5 eV.", "At 633 nm, by axis, ε is −0.91 + 8.8i across c and −15 + 11i along c. Depending on the polarisation, it reflects 42% across c and 75% along c, a contrast of 33 points.", "The absorption of a small sphere of it in water has no strong, clear peak between 0.5 and 5 eV, but rises to 59 μm² per μm³ by 5 eV. The sphere's plasmon needs ε₁ near −3.5 and a small ε₂.", "From 6.11 eV to 7.09 eV, ε₁ is negative for one polarisation and positive for another, and that is the widest of several such stretches. But to count as hyperbolic it has to be larger in size than ε₂ in both, and no such range is 0.05 eV wide. Within that stretch it comes nearest at 6.84 eV, where ε is 0.71 + 4.1i across c and −1.3 + 4.5i along c."]}, "run_times": {"this_property": ["r²SCAN single point with independent-particle optics (6 atoms, 676 k-points, 338-point k-mesh for the optics, 99 bands, k·p interpolation between the k-points): 64 s on 4 vCPUs (Intel Xeon)."]}}